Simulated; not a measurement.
{"formula": "FeTe2O5Br", "space_group": "P2_1/c", "property": "relaxed structure and ground state", "method": {"name": "r²SCAN", "program": "dft", "spin_orbit_shift_from": {"band gap": "r²SCAN+SOC", "formation energy": "r²SCAN+SOC"}, "in_general": "The crystal is relaxed with density functional theory in a plane-wave PAW code, using r²SCAN, a meta-GGA functional, with spin. DFT starts from a learned potential's guess (PET-MAD or PET-OMat) where that lies near the starting structure, and from the starting structure too where the guess goes far. A few collinear magnetic orders are tried wherever a moment survives, and the relaxation keeps the starting symmetry unless such an order lowers it. All this is at 0 K, for perfectly ordered crystals, without zero-point energy, spin–orbit coupling, a Hubbard U or long-range dispersion forces."}, "values": {"volume_Å3_per_atom": 17.07, "density_g_per_cm3": 5.09, "formation_energy_eV_per_atom": -1.148, "cohesive_energy_eV_per_atom": 3.9, "band_gap_eV": 1.68, "least_direct_gap_eV": 1.69, "formation_energy_with_spin_orbit_eV_per_atom": -1.136, "band_gap_with_spin_orbit_eV": 1.63, "magnetic_order": "antiferromagnetic", "net_spin_moment_μB_per_formula_unit": 0.0, "largest_atomic_spin_moment_μB": 3.83}, "structure": {"cell": {"a": 13.525, "b": 6.624, "c": 14.435, "beta": 108.1}, "sites": [["Fe", "4e", 0.0616, 0.2051, 0.1447], ["Fe", "4e", 0.1167, 0.0029, 0.4751], ["Te", "4e", 0.1087, 0.6886, 0.2123], ["Te", "4e", 0.1937, 0.5172, 0.5193], ["Te", "4e", 0.2779, 0.2143, 0.3587], ["Te", "4e", 0.3608, 0.0319, 0.6362], ["Br", "4e", 0.3806, 0.6331, 0.7759], ["Br", "4e", 0.4328, 0.7212, 0.0407], ["O", "4e", 0.0101, 0.2383, 0.2523], ["O", "4e", 0.0362, 0.5118, 0.1043], ["O", "4e", 0.0877, 0.7037, 0.4495], ["O", "4e", 0.0956, 0.5769, 0.6355], ["O", "4e", 0.1106, 0.2153, 0.0198], ["O", "4e", 0.1864, 0.0195, 0.3798], ["O", "4e", 0.2066, 0.2276, 0.7263], ["O", "4e", 0.2064, 0.0518, 0.8925], ["O", "4e", 0.2273, 0.5873, 0.0903], ["O", "4e", 0.3339, 0.2366, 0.5447]], "relaxed_in": "r²SCAN", "starting_structure": "a measured one from the Crystallography Open Database", "before_relaxation": {"space_group": "P2_1/c", "cell": {"a": 13.396, "b": 6.597, "c": 14.29, "beta": 108.12}, "sites": [["Fe", "4e", 0.0621, 0.2052, 0.1437], ["Fe", "4e", 0.1178, 0.0015, 0.4757], ["Te", "4e", 0.1083, 0.6904, 0.2137], ["Te", "4e", 0.197, 0.5167, 0.5191], ["Te", "4e", 0.2802, 0.2119, 0.3582], ["Te", "4e", 0.3624, 0.0342, 0.6384], ["Br", "4e", 0.3824, 0.6451, 0.7782], ["Br", "4e", 0.4348, 0.7174, 0.0434], ["O", "4e", 0.0119, 0.2437, 0.2538], ["O", "4e", 0.037, 0.5127, 0.1031], ["O", "4e", 0.089, 0.7015, 0.4479], ["O", "4e", 0.0973, 0.5774, 0.6362], ["O", "4e", 0.111, 0.2134, 0.0186], ["O", "4e", 0.1872, 0.0172, 0.3778], ["O", "4e", 0.2097, 0.2294, 0.7245], ["O", "4e", 0.2108, 0.0527, 0.8921], ["O", "4e", 0.2281, 0.5882, 0.0908], ["O", "4e", 0.3348, 0.2381, 0.545]]}}, "measured": ["Measured at 291 K: a = 13.396 Å, b = 6.597 Å, c = 14.290 Å and β = 108.12° (Becker et al., Journal of the American Chemical Society, 2006; COD 4101394). The relaxed volume is 2.4% larger. In the measured cell, the relaxed fractional coordinates put every atom within 0.09 Å of its measured place."], "notes_on_the_results": {"notes": ["Relaxed FeTe₂O₅Br: space group P2_1/c, 72 atoms in the primitive cell, 17.07 Å³ per atom, 5.09 g/cm³", "Neighbours: Fe1 has 6 O at 1.90 to 2.11 Å [FeO₆ octahedron, uneven bonds, angles 77 to 109°]. Fe2 has 6 O (5 at 1.90 to 2.03 and 1 at 2.44 Å) [FeO₆ octahedron, uneven bonds, angles 73 to 105°]. Te1 has 3 O (1 at 1.86, 1 at 1.88 and 1 at 1.95 Å) [TeO₃ trigonal pyramid]. Te2 has 4 O (3 at 1.91 to 1.95 and 1 at 2.47 Å) [TeO₃ trigonal pyramid]. Te3 has 3 O (1 at 1.88, 1 at 1.89 and 1 at 1.97 Å) and 1 Br at 3.11 Å [TeO₃ trigonal pyramid]. Te4 has 2 O at 1.85 and 1.89 Å (96° apart) and 2 Br at 2.55 and 3.28 Å [TeO₂Br trigonal pyramid]. Br1 has 2 Te at 3.11 and 3.28 Å (150° apart). Br2 has 1 Te at 2.55 Å. O1, O6, O7 and O9 have 1 Te at 1.86 to 1.89 Å and 1 Fe at 1.90 to 2.00 Å (Te–O–Fe 124 to 140°). O2 has 1 Te at 1.95 Å and 3 Fe (1 at 2.03, 1 at 2.11 and 1 at 2.44 Å). O3 and O5 have 1 Te at 1.91 to 1.92 Å and 2 Fe at 1.98 to 2.11 Å. O4 has 2 Te at 1.88 and 2.47 Å and 1 Fe at 1.94 Å. O8 has 2 Te at 1.95 and 1.97 Å (128° apart). O10 has 1 Te at 1.85 Å. The shortest Fe–Fe distance is 3.18 Å.", "The strongest bonds, judged by their lengths, form layers, and the shortest contact between those is Te–Br at 3.40 Å.", "Formation energy: −1.148 eV per atom, from ferromagnetic bcc Fe (space group Im-3m), trigonal Te (space group P3_121), solid Br₂ (space group Cmce) and O₂ molecules.", "Magnetism: antiferromagnetic, with no net moment. Spins are opposed in all of the Fe1–Fe2 pairs at 3.18 Å and in all at 3.38 Å. The moments within atomic spheres, whose radii are about 0.4 of each atom's shortest bond and so grow with it, are Fe1 ±3.83, Fe2 ±3.80, O1 ±0.14, O2 ±0.04, O4 ±0.10, O5 ±0.03, O6 ±0.16, O7 ±0.10, O9 ±0.11 μB.", "This is the lowest state found from 55 collinear starts. On the structure relaxed from parallel spins, rougher runs with fewer k-points give the states these energies in meV per Fe, by the share of pairs that are opposed: this order (all of Fe1–Fe2 at 3.16 Å, half at 4.79 Å and none of Fe2–Fe2 at 10.18 Å), −26; all of Fe1–Fe2 at 3.16 Å, all at 4.79 Å and all of Fe2–Fe2 at 10.18 Å, −23; all of Fe1–Fe2 at 3.16 Å, all at 4.79 Å and none of Fe2–Fe2 at 10.18 Å, −23; parallel, 0. With each relaxed and with the full k-points, this state lies 28 meV per Fe below parallel spins. The list leaves out further states, from −22 up.", "Band gap (r²SCAN): 1.68 eV, indirect. The least direct gap is 1.69 eV. That is in the zone of the magnetic cell, which is twice as large as the crystal's primitive cell and folds its bands.", "Band gap in r²SCAN, with spin–orbit coupling: 1.63 eV, against 1.68 eV without it.", "Spin moments in μB with the coupling (and without it, on the same k-mesh), given without their signs, and started from the ground state's own along c: Fe 3.81 (3.82), O 0.00 to 0.17 (0.00 to 0.17). Orbital moments aren't counted.", "In r²SCAN the coupling raises the formation energy by 0.012 eV per atom, to −1.136."]}, "run_times": {"this_calculation": ["The learned potential PET-OMat, first guess at the structure, which DFT may not use (72 atoms): 17 s on 4 vCPUs (AMD EPYC).", "r²SCAN single point, 58 runs: from 11 s (72 atoms, 9 k-points, light settings) to 2.5 min (144 atoms, 4 k-points, spin-polarised) on 16 vCPUs, summing to 45 min.", "r²SCAN relaxation, 5 runs (spin-polarised): from 92 s (72 atoms, 36 k-points, 2 steps) to 9.8 min (144 atoms, 3×3×3 k-mesh, 2 steps) on 16 vCPUs, summing to 26 min.", "r²SCAN single point with band energies, 3 runs (144 atoms, 3×3×3 k-mesh, spin-polarised): from 12 min (bands at 27 k-points) to 14 min (bands at 24 k-points) on 16 vCPUs, summing to 39 min.", "r²SCAN+SOC single point with band energies (144 atoms, 4 k-points, bands at 11 k-points): 1.9 h on 32 vCPUs (AMD EPYC).", "Together these used 90 vCPU-hours."]}}